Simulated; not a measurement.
{"formula": "Y4C2SeS", "space_group": "P-6m2", "property": "relaxed structure and formation energy", "method": {"name": "r²SCAN", "program": "dft", "known_error": "On compounds other than oxides and halides in our tests, it missed measured formation enthalpies by 0.06 eV per atom and volumes by 1.6% on average. Its competing phases and elements may have used any of our builds. Put on one zero, their energies agreed within 0.13 meV per atom in nine of ten, but about one magnetic run in fifty ended in another state."}, "notes": ["A learned potential took the relaxation's first steps, and DFT finished it. No distortion of lower symmetry was looked for, except any that an order of spins or orbitals brings, so the crystal may be unstable against one.", "The hull is built from a list of measured and predicted phases of these elements, in the same method. Most of those were relaxed by a learned potential and then loosely by DFT, which in a few left the potential's cell as it was.", "In our tests the cohesive energies of 22 transition metals missed by 0.4 eV per atom on average, and a compound carries its elements' errors in proportion.", "A label such as Y1 counts that element's sites, in the structure's order.", "The formation energy is relative to hcp Y (ferromagnetic in r²SCAN, unlike the real metal; the moments lower that metal by about 40 meV per Y atom), graphite, trigonal Se and orthorhombic S₈.", "Our list of phases has no other structure of this formula, so none was compared."], "caution": "Some of these results are doubtful; see the notes after them.", "values": {"formation_energy_eV_per_atom": -1.453, "energy_above_hull_meV_per_atom": 22, "cohesive_energy_eV_per_atom": 6.1, "band_gap_eV": 0.25, "gap_is_direct": false, "least_direct_gap_eV": 0.6, "density_g_per_cm3": 5.15, "volume_Å3_per_atom": 19.78, "magnetic_order": "none", "dimensions_of_bonding": 3, "is_polar": false, "nearest_neighbours_Å": {"Y–C": 2.54, "Y–S": 2.86, "Y–Se": 2.94}, "neighbours": {"Y1": "3 C at 2.54 Å, 3 S at 2.86 Å and 3 Y at 3.43 Å [YC₃S₃ octahedron, angles 82 to 95°]", "Y2": "3 C at 2.54 Å, 3 Se at 2.94 Å and 3 Y at 3.43 Å [YC₃Se₃ octahedron, angles 79 to 95°]", "C": "6 Y at 2.54 Å", "Se": "6 Y at 2.94 Å", "S": "6 Y at 2.86 Å"}, "lowest_mixture_of_other_formulas": [{"formula": "Y2CS", "space_group": "R-3m", "share_of_atoms": 0.5, "formation_energy_eV_per_atom": -1.54, "structure_is_from": "Alexandria"}, {"formula": "Y2CSe", "space_group": "R-3m", "share_of_atoms": 0.5, "formation_energy_eV_per_atom": -1.41, "structure_is_from": "Alexandria"}], "energy_above_that_mixture_meV_per_atom": 22}, "structure": {"cell": {"a": 3.738, "c": 13.078}, "sites": [["Y", "2g", 0, 0, 0.3564], ["Y", "2h", "1/3", "2/3", 0.1523], ["C", "2i", "2/3", "1/3", 0.2542], ["Se", "1a", 0, 0, 0], ["S", "1d", "1/3", "2/3", 0.5]], "relaxed_in": "r²SCAN", "before_relaxation": {"source": "a calculated one from the Open Quantum Materials Database", "space_group": "P-6m2", "cell": {"a": 3.74, "c": 13.11}, "sites": [["Y", "2g", 0, 0, 0.3567], ["Y", "2h", "1/3", "2/3", 0.1524], ["C", "2i", "2/3", "1/3", 0.2543], ["Se", "1a", 0, 0, 0], ["S", "1d", "1/3", "2/3", 0.5]]}}, "notes_on_the_results": {"notes": ["With a gap as narrow as this crystal's, r²SCAN can put the wrong valley lowest, as it does in Ge.", "Through its 3 C and 3 S, Y1 shares a face with 1 Y, edges with 9 Y, and corners with 9 Y (Y–C/S–Y 136 to 180°). Through its 3 C and 3 Se, Y2 shares a face with 1 Y, edges with 9 Y, and corners with 9 Y (Y–C/Se–Y 137 to 180°).", "No moments survive from a start with parallel spins.", "The band gap is indirect, from Γ to M. The least direct gap lies at M.", "In r²SCAN, a gap as narrow as this crystal's is often half the real one, or less."]}, "run_times": {"relaxation_and_ground_state": ["The learned potential PET-MAD, first guess at the structure, which DFT may not use (8 atoms): 15 s on 4 vCPUs (AMD EPYC).", "r²SCAN single point, 5 runs (8 atoms): from 7 s (98 k-points, light settings) to 13 s (72 k-points, spin-polarised) on 4 vCPUs (AMD EPYC), summing to 51 s.", "r²SCAN relaxation (8 atoms, 192 k-points, 5 steps): 15 s on 4 vCPUs (AMD EPYC).", "r²SCAN single point with band energies, 2 runs (8 atoms, 243 k-points): 9 s (bands at 8 k-points) and 16 s (bands at 78 k-points) on 4 vCPUs (AMD EPYC).", "Together these used 7.1 vCPU-minutes."]}}